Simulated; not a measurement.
{"formula": "MgFe4(PO4)4", "space_group": "P-1", "property": "effective masses", "method": {"name": "r²SCAN+U without spin–orbit coupling or phonons, as the bare bands' conductivity masses, averaged over each edge's carriers at 300 K", "program": "The DFT code and BoltzTraP2 26.3.1"}, "notes": ["A carrier's mass is the harmonic mean over directions.", "The distance to the next band is the least at one k-point, among the states within 0.1 eV of the edge.", "The moments are held in their order, which a real crystal may have lost at 300 K. Another order, even of nearly the same energy, can halve or double a heavy mass.", "Values are capped at 50 mₑ. A heavier mass is only rough, and the interpolation's noise can make it far too light.", "These masses can depend strongly on the U, and with the same U two codes differed by a quarter in one of our tests. Real carriers in such a crystal may hop as small polarons, which are left out.", "The remaining notes are on the crystal's structure and ground state.", "In our tests on oxides, the gap in r²SCAN with a U missed measured ones by 0.5 eV on average, and was about as often too wide as too narrow.", "r²SCAN+U can choose the wrong magnetic order, or give one to a crystal that really has none."], "caution": "Some of these results are doubtful; see the notes after them.", "structure": {"cell": {"a": 5.285, "b": 7.74, "c": 8.659, "alpha": 85.93, "beta": 86.26, "gamma": 73.47}, "sites": [["Mg", "1a", 0, 0, 0], ["Fe", "2i", 0.0452, 0.2072, 0.4769], ["Fe", "2i", 0.4321, 0.3118, 0.9763], ["P", "2i", 0.1055, 0.695, 0.1832], ["P", "2i", 0.3622, 0.8115, 0.6885], ["O", "2i", -0.0095, 0.3475, 0.6522], ["O", "2i", 0.127, 0.2375, 0.9278], ["O", "2i", 0.1889, 0.969, 0.5851], ["O", "2i", 0.2341, 0.8516, 0.1713], ["O", "2i", 0.2448, 0.6592, 0.6512], ["O", "2i", 0.3145, 0.5329, 0.1169], ["O", "2i", 0.3172, 0.8531, 0.86], ["O", "2i", 0.3456, 0.2246, 0.3574]], "relaxed_in": "r²SCAN+U (U = 2.5 eV on Fe)", "starting_structure": "a calculated one from the Alexandria database"}, "values": {"electron_mass_mₑ": "over 50", "electron_masses_by_direction_mₑ": {"at 23° from [1−10]": "over 50", "at 5° from [110]": "over 50", "at 3° from c": "over 50"}, "electron_density_of_states_mass_mₑ": 21, "effective_density_of_conduction_states_at_300_K_per_cm3": 2.4e+21, "distance_to_the_next_conduction_band_of_its_spin_eV": 0.07, "hole_mass_mₑ": "over 50", "hole_masses_by_direction_mₑ": {"along [1−10]": 44, "at 18° from the normal to the ab plane": "over 50", "at 27° from [111]": "over 50"}, "hole_density_of_states_mass_mₑ": 19, "effective_density_of_valence_states_at_300_K_per_cm3": 2.2e+21, "distance_to_the_next_valence_band_of_its_spin_eV": 0.03}, "ground_state": {"method": "r²SCAN+U", "program": "dft", "energy_above_hull_meV_per_atom": 85, "magnetic_order": "antiferromagnetic"}, "notes_on_the_results": {"notes": ["Electrons: 430 mₑ at 23° from [1−10], 910 at 5° from [110] and 4100 at 3° from c, with a harmonic mean of 810. Their density-of-states mass, with all bands and valleys, is 20.7 mₑ. At the edge's own wavevector, the next band of its spin lies 0.09 eV higher. Among the states within 0.1 eV of the edge, that vertical distance falls to about 0.07 eV.", "Holes: 44.3 mₑ along [1−10], 6000 at 18° from the normal to the ab plane and 20000 at 27° from [111], with a harmonic mean of 130. Their density-of-states mass, with all bands and valleys, is 19.4 mₑ. At the edge's own wavevector, the next band of its spin lies 0.07 eV lower. Among the states within 0.1 eV of the edge, that vertical distance falls to about 0.03 eV.", "The magnetic cell is twice as large as the crystal's primitive cell. That folds the bands, so the next band can be the same one, brought from another wavevector."], "on_the_method": {"known_error": "We have no test on magnets or on bands as narrow as its electrons' and holes', whose masses depend strongly on the functional and the U, and whose real carriers often hop as small polarons."}}, "run_times": {"this_property": ["r²SCAN+U single point with band energies, 4 runs (50 atoms, 60 k-points, spin-polarised): from 56 s (bands at 40 k-points) to 7.1 min (bands at 320 k-points) on 16 vCPUs (AMD EPYC), summing to 15 min.", "BoltzTraP2, band interpolation and Boltzmann transport (50 atoms, 20 bands, 42 irreducible k-points): 4 s on 4 vCPUs (AMD EPYC).", "Together these used 4.0 vCPU-hours."]}}